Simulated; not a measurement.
{"formula": "SrSn2Cl6·5H2O", "space_group": "C2/c", "property": "point defect", "of": {"defect": "Sb on Sn's site"}, "method": {"name": "r²SCAN+rVV10 supercell at one k-point, searched from several starting structures in PBEsol, relaxed in VASP, given its energies by single points in our DFT code, corrected for its size, and set against HSE06's band edges", "program": "VASP 6.6.1 for the supercells' structures, with our DFT code for their energies, our DFT code for the band edges and the permittivity, and pydefect 0.10.1 for the correction", "known_error": "Twenty donors' levels were 0.15 eV from measured ones on average, but the seven deeper than 0.1 eV were 0.4 off and the worst 1.4; formation energies were 0.5 eV off for Schottky and Frenkel pairs, nearly all in halides, and a like calculation of neutral oxygen vacancies was 0.8 eV off. All those tests but the oxygen vacancies' had VASP's energies for the supercells, and not our DFT code's. The cells weren't relaxed again in our DFT code, which would usually change the energies only slightly. A capture's relaxation and emission peak are more sensitive to that."}, "notes": ["Charges from +1 to −3 were calculated, in a supercell of 96 atoms whose images lie 10.6 Å apart. There, at one mean-value k-point, away from Γ, VASP relaxed 20 defect structures with PBEsol, and then, with r²SCAN+rVV10, the best at each charge that the defect held. A relaxation stops, often at its first step in the second functional, once it is predicted to gain under 4 meV more in the first or 8 meV in the second, and that gain is counted. One that runs out of steps may have up to 50 meV left. The size correction (after Kumagai and Oba) uses a static permittivity of 9.8 to 15.2 by axis.", "The remaining notes are on the crystal's structure and ground state.", "The gap in r²SCAN+rVV10 is typically 20 to 30% too narrow, by our tests."], "structure": {"cell": {"a": 14.737, "b": 11.898, "c": 8.95, "beta": 115.77}, "sites": [["Sr", "4e", 0, 0.0076, 0.25], ["Sn", "8f", 0.1331, 0.3954, 0.9806], ["O", "4e", 0, 0.218, 0.25], ["O", "8f", 0.0757, 0.0911, 0.5627], ["O", "8f", 0.1822, 0.0737, 0.3152], ["H", "8f", 0.0573, 0.2673, 0.2741], ["H", "8f", 0.0567, 0.1702, 0.5439], ["H", "8f", 0.1489, 0.0936, 0.6241], ["H", "8f", 0.1861, 0.117, 0.2259], ["H", "8f", 0.2226, 0.1152, 0.4157], ["Cl", "8f", 0.0576, 0.3668, 0.5935], ["Cl", "8f", 0.1416, 0.1739, 0.9634], ["Cl", "8f", 0.1909, 0.3592, 0.3004]], "relaxed_in": "r²SCAN+rVV10", "starting_structure": "a calculated one from the Materials Project"}, "values": {"host_band_gap_eV": 4.82, "stable_charges": [1, -1, -2, -3], "further_charges_may_be_stable": true, "transition_levels": [{"charges": "+1/-1", "above_valence_band_eV": 2.62, "below_conduction_band_eV": 2.2}, {"charges": "-1/-2", "above_valence_band_eV": 3.3, "below_conduction_band_eV": 1.52}, {"charges": "-2/-3", "above_valence_band_eV": 3.45, "below_conduction_band_eV": 1.37}], "formation_energy_with_fermi_level_at_valence_band_top_eV": {"+1": -1.37, "0": 1.38, "-1": 3.86, "-2": 7.16, "-3": 10.61}, "formation_energy_with_fermi_level_in_mid_gap_eV": 1.04, "growth_for_these_energies": {"chemical_potentials_from_elements_at_0_K_eV": {"Sb": -0.15, "Sn": -0.82}, "in_equilibrium_with": ["solid SnCl₂ from the Materials Project", "solid SnCl₂·2H₂O from the Materials Project", "solid SbCl₃ from the Materials Project", "solid SnO₂ from the Materials Project", "solid SnCl₄·5H₂O from the Materials Project"]}, "unpaired_electrons": {"+1": 0, "-1": 0, "-2": 1, "-3": 0}, "capture_of_a_carrier": {"charge_before": -1, "captures": "hole", "zero_phonon_line_eV": 2.48, "relaxation_energy_eV": 1.36, "mean_phonon_energy_meV": 31, "huang_rhys_factor": null, "classical_barrier_to_nonradiative_capture_eV": 0.23, "emission_peak_if_radiative_eV": 1.13, "emission_width_at_300_K_eV": 0.66}}, "ground_state": {"method": "r²SCAN+rVV10", "program": "our DFT code", "energy_above_hull_meV_per_atom": 2, "magnetic_order": "none"}, "notes_on_the_results": {"notes": ["Aligned by the mean electrostatic potential, HSE06's valence-band top lies 0.34 eV below r²SCAN+rVV10's, and its conduction-band bottom 0.26 eV above r²SCAN+rVV10's, whose gap is 4.22 eV with the supercell's settings. These values leave out spin–orbit coupling, which narrows the ground state's gap by 0.09 eV. Unless it is said below, a deep level stays put while those edges move, so its depth changes by that edge's shift.", "The formation energies and levels are from single points in our DFT code with r²SCAN+rVV10, at the same k-point, on the structures that VASP relaxed: the perfect cell's and the defect's at charges of +1, 0, −1, −2 and −3. The elements' energies are our DFT code's too, as the chemical potentials are. The structures, the spins, the orbitals that decide which states count and the relaxation that follows a capture are VASP's. So are r²SCAN's own gap and band edges above, and the energy by which the perfect crystal traps a carrier, which therefore compares only roughly with the energies here.", "The level (+1/−1) takes more than one electron at once (negative U), and there the charge 0 lies 0.14 eV higher.", "At a charge of +1, it has 5 Cl at 2.48 to 3.00 Å, where Sn had 4 Cl at 2.61 to 3.16 Å. At a charge of −1, it has 4 Cl at 2.55 to 3.00 Å and 1 Sn at 2.96 Å, where Sn had 4 Cl at 2.61 to 3.16 Å (of which 2 Cl are now 3.90 to 4.07 Å away), and lies 1.4 Å off the site, and one Sn atom has moved 1.0 Å off its site. At a charge of −2, with one unpaired electron and 75% of the atoms' spin on one Sb, it has 2 Cl at 2.48 to 3.20 Å and 1 Sn at 2.89 Å, where Sn had 4 Cl at 2.61 to 3.16 Å (of which 2 Cl are now 3.56 to 3.92 Å away), and lies 1.2 Å off the site, and 2 Cl atoms have moved 0.7 Å off their sites. At a charge of −3, it has 2 Cl at 2.56 to 3.09 Å and 1 Sn at 2.71 Å, where Sn had 4 Cl at 2.61 to 3.16 Å (of which 2 Cl are now 3.59 to 3.90 Å away), and lies 1.2 Å off the site, and one Cl atom has moved 0.9 Å off its site.", "By these energies the crystal can't form from Cl₂, H₂ and O₂ at 1000 K and 1 bar (−1.20 eV for Cl, −0.71 eV for H and −1.10 eV for O), so, of the growths that its competing phases allow, the one that needs the least of those gases is taken, whether or not it is the best. These energies put the crystal 2 meV per atom above its competing phases of other formulas, which is within the functional's error, so it is taken as level with them, which narrows the chemical potentials' range or fixes them.", "At a charge of −1 the defect can capture a hole from the valence-band top, which frees 2.48 eV. The atoms then move, by 12.0 amu^½ Å in mass-weighted distance, and give 1.36 eV to phonons, so the emission peaks at 1.13 eV. Of that relaxation, 0.36 eV is the correction for the cell's size, mostly for the ions' polarisation beyond it. The motion and its forces are only those within the cell. By the forces that set off that motion, the phonons' mean energy is 31 meV, and so the Huang–Rhys factor is 44. That makes the band 0.48 eV wide at half its height in the cold, and 0.66 eV at 300 K. The two states' parabolas cross 0.23 eV up, which is the classical barrier to capture without light. Any error in HSE06's gap passes into these energies. This capture is at the level (0/−1), 2.48 eV above the valence-band top and 2.34 eV below the conduction-band bottom. That isn't among the levels above, since the state at a charge of 0 misses being stable by 0.14 eV where it comes nearest. In that state, with one unpaired electron and 76% of the atoms' spin on one Sb, it has 2 Cl at 2.44 to 2.48 Å, where Sn had 4 Cl at 2.61 to 3.16 Å (of which 2 Cl are now 3.69 to 3.78 Å away), and lies 1.1 Å off the site, and 2 Sn atoms have moved 0.7 to 0.8 Å off their sites. Stiff modes rule the phonons' mean energy, and far softer ones the atoms' motion, so that Huang–Rhys factor can't be trusted. The hole is taken from its band's edge, though by this method it first traps itself in this crystal, by 1.07 eV, which would lower the zero-phonon line by as much. In our tests in GaN, this method's emission peaks were 0.15 to 0.9 eV too low.", "With the Fermi level less than 1.37 eV above the valence-band top, or less than 1.29 eV below the conduction-band bottom, its energy is below zero, so it would form until it had pushed the Fermi level back.", "By this method, the last electron at a charge of −2 and −3 is bound hardly more deeply, if at all, than one that traps itself in the perfect crystal, which gains 1.37 eV with its self-interaction avoided. So it may belong or pass to the host, and those charges may not be stable. The charge −2 is stable by only 0.08 eV, which is within this method's error, so it may not be stable at all. No charge more positive than +1 was calculated, so this Sb was never pentavalent, and a level may be missing low in the gap. Only the nearest neighbours are listed, so longer bonds may be left out. HSE06 often makes so wide a gap too narrow, by a few tenths of an eV or, in the widest, by over 2 eV, so levels may lie further from one edge or both than is given, and one just inside the true gap may be missed. The edges' error also passes into the formation energies of charged states, and of those with a shallow or localised carrier."]}, "run_times": {"this_property": ["Our DFT code, r²SCAN single point, 2 runs (48 atoms): 11 s (18 k-points) and 36 s (75 k-points) on 16 vCPUs.", "Our DFT code, r²SCAN single point with band energies, 3 runs (48 atoms, 18 k-points): from 26 s (bands at 45 k-points) to 37 s (bands at 75 k-points) on 16 vCPUs (AMD EPYC), summing to 93 s.", "Our DFT code, HSE06 single point with band energies (48 atoms, 12 k-points, bands at 4 k-points): 3.1 min on 32 vCPUs (AMD EPYC).", "Our DFT code, r²SCAN single point with band energies (48 atoms, 36 k-points, bands at 4 k-points): 13 s on 16 vCPUs (AMD EPYC).", "Our DFT code, r²SCAN DFPT Γ-point phonons, permittivity and Born charges with their ground state (48 atoms, 18 k-points, further k-points of its own for the field's response): 2.3 min on 16 vCPUs (AMD EPYC).", "pydefect, finite-size charge corrections, 25 runs: 2 to 3 s each on 4 vCPUs, summing to 63 s.", "Our DFT code, r²SCAN+rVV10 single point, 6 runs (96 atoms, 1 k-point): from 33 s (charged cell) to 3.1 min (spin-polarised) on 4 vCPUs (Intel Xeon), summing to 6.7 min.", "Our DFT code, r²SCAN+rVV10 single point with band energies (48 atoms, 36 k-points, bands at 4 k-points): 58 s on 4 vCPUs (Intel Xeon).", "Its runs, timed or not, include those on the perfect crystal, and any on an element, but not those behind its hull of competing phases."]}}